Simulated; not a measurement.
{"formula": "Ba2PrRuO6", "space_group": "C2/m", "property": "magnetic ordering temperature, exchange couplings and magnons", "method": {"name": "r²SCAN linear response, with a classical Monte Carlo", "program": "Our DFT code and UppASD 6.0.2", "known_error": "On insulators it came within a fifth of the measured ordering temperature for 10 of 16 in our first test, but within a quarter for only 3 of 11 in a second, where it gave 0.5 to 5 times the measured one."}, "notes": ["These values belong to the calculated collinear order, which may well not be the real one, and another order would have others.", "The spins are turned slightly, with all the electrons free to relax, and the energy is mapped on E = −Σ J e·e over pairs of unit vectors, so a positive J favours parallel spins.", "The response is on a k-mesh of 75 points, with 212 empty bands and a smearing of 0.05 eV.", "The model leaves out anisotropy, which can hold a collinear order against a small gain.", "The Curie–Weiss temperature is much rougher than an ordering temperature, and can have the wrong sign where couplings compete.", "A coupling's neighbours are the number of such pairs that an atom of its first site has, on average.", "With the same couplings, quantum spins S would have mean-field and Curie–Weiss temperatures (S + 1)/S times as large as these classical ones.", "An element's sites are numbered as they come in the structure.", "The remaining notes are on the crystal's structure and ground state.", "Pr is calculated as trivalent, with its 4f electrons held in the core, so their moment and levels are left out. Its PAW file is pslibrary's, regenerated with an added f projector that was set by agreement with VASP.", "Pr's filled 4f level can really lie above the anions' bands, and narrow the gap greatly.", "r²SCAN can choose the wrong magnetic order, or give one to a crystal that really has none."], "caution": "Some of these results are doubtful; see the notes after them.", "structure": {"cell": {"a": 10.426, "b": 6.018, "c": 6.074, "beta": 125.27}, "sites": [["Ba", "4i", 0.2482, 0, 0.7453], ["Pr", "2a", 0, 0, 0], ["Ru", "2d", 0, 0.5, 0.5], ["O", "4i", 0.273, 0, 0.2243], ["O", "8j", 0.0258, 0.2707, 0.2998]], "relaxed_in": "r²SCAN", "starting_structure": "a calculated one from the Materials Project"}, "values": {"neel_temperature_without_4f_moments_K": null, "mean_field_temperature_without_4f_moments_K": null, "curie_weiss_temperature_without_4f_moments_K": -209, "model_keeps_the_order": false, "magnon_bandwidth_meV": null, "mean_spins_with_what_they_induce_μB": {"Ru": 2.91}, "chief_couplings": [{"pair": "Ru–Ru", "distance_Å": 6.02, "neighbours": 2, "spins": "parallel", "J_meV": -5.86}, {"pair": "Ru–Ru", "distance_Å": 6.02, "neighbours": 4, "spins": "opposed", "J_meV": -4.14}, {"pair": "Ru–Ru", "distance_Å": 6.05, "neighbours": 4, "spins": "opposed", "J_meV": -3.98}, {"pair": "Ru–Ru", "distance_Å": 6.07, "neighbours": 2, "spins": "parallel", "J_meV": -4.67}]}, "ground_state": {"method": "r²SCAN", "program": "our DFT code", "energy_above_hull_meV_per_atom": 0, "magnetic_order_without_4f_moments": "antiferromagnetic"}, "notes_on_the_results": {"notes": ["In this calculation it is an insulator. The moment on O2 (0.10 μB) counts as induced, and not as a spin. The 4f spins of Pr are left out, since those electrons are held in the core. So these results are for the other spins alone. In the real crystal the 4f spins couple to those, which can change the order, its temperature and its magnons, most where the other spins' own couplings are weak.", "All of one atom's couplings add up to: Ru +11.4 meV. In such a sum each counts as positive where it favours this order. The model fades them out between 7 and 14 Å, and each sum is of the faded ones, though the chief couplings are given whole. In the model, parallel spins lie 33 meV per spin above this order, with the structure held.", "Cooled in UppASD, the model ends in a spiral or canted state, 4.8 meV per spin below this order. That gain is 45.8% of the cooled state's energy. In that state the Ru–Ru pairs at 6.02 Å that are parallel in this order have a mean cosine of −1.00, and the Ru–Ru pairs at 6.07 Å that are parallel in this order have a mean cosine of −1.00.", "In a classical Monte Carlo (UppASD) the cooled state orders at 19 K, against 81 K in mean field. Since that state isn't the collinear order that was calculated, neither of its temperatures is given as a value. Couplings from small turns may not hold so far from the calculated order, so they suggest only that turning some spins would lower it. In two directions or three the order has next to no stiffness against a slow twist, since its couplings are weak there, or cancel. The Monte Carlo's figure then rests on what little holds the order together, and on the shape of the sample that was simulated, so it isn't given as a value. Whether and where the real crystal orders would also depend on quantum fluctuations and on the anisotropy, which is left out.", "In our tests this response put near neighbours' couplings up to about 4 meV too far in favour of the order that it started from. With couplings as weak as these, that can decide whether the order is stable, and raise its temperature and its magnons' energies and speeds.", "The remaining notes are on the crystal's structure and ground state.", "The crystal's relaxation began in space group P2_1/c with 20 atoms in the primitive cell, and ended within 0.03 Å of the higher symmetry of space group C2/m.", "Without a U, the gap in r²SCAN of a compound with moments on an open d shell can be several times too narrow.", "The ground state leaves out spin–orbit coupling, which is strong on Ru, and can change or remove the moments, and with them the order and any gap."]}, "run_times": {"this_property": ["Our DFT code, r²SCAN single point (20 atoms, 60 k-points, spin-polarised, light settings): 15 s on 16 vCPUs (AMD EPYC).", "Our DFT code, r²SCAN single point with exchange couplings (20 atoms, 75 k-points, spin-polarised): 4.3 min on 16 vCPUs (AMD EPYC).", "UppASD, classical Heisenberg Monte Carlo temperature scan with the model's ground state (2 spins and 78 couplings per cell, supercells of some thousands of spins): 55 s on 16 vCPUs (AMD EPYC).", "Together these used 88 vCPU-minutes."]}}